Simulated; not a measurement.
{"formula": "Ca2Rh3CuGe4", "space_group": "P-4m2", "property": "optical response and colour of a metal", "method": {"name": "r²SCAN", "program": "dft", "known_error": "In our tests on 21 metals, its reflectance near 633 nm missed the measured one by 4 percentage points in the median, but by 19 to 28 in copper, TiN and AuAl₂, and in an earlier test by 38 in VN."}, "notes": ["The spectrum is that of independent particles, without local fields or spin–orbit coupling. The free electrons' damping isn't calculated, but taken as 0.1 eV. The transitions between bands are smeared by 0.1 eV, and their lifetimes, which would smooth peaks and dips, are left out.", "A reflectance is a flat surface's at normal incidence, and the colour is that of its mirror reflection in daylight. They and ε are means over polarisations. The film is free-standing and has that mean ε, and the sunlight is AM1.5G. The sphere is far smaller than the wavelength, and a value for a range is a mean over photon energy.", "The lowest plasmon is taken as the first energy at which ε₁ rises through zero with an ε₂ under 2, or under 5 if that zero is sharp. The strongest peak of energy loss can lie far higher. Over 8 eV ε₁ often grazes zero, so the plasmon can be many eV wide, and another zero could have counted. Its energy hasn't been tested against measurement."], "values": {"unscreened_plasma_energy_of_free_electrons_eV": 4.38, "least_unscreened_plasma_energy_over_polarisations_eV": 3.02, "polarisation_of_plasmon_and_onset": "across c", "lowest_plasmon_eV": 15.81, "interband_onset_eV": null, "reflectance_percent": {"450 nm": 44, "550 nm": 55, "633 nm": 70, "650 nm": 72}, "permittivity_at_633_nm": {"ε1": -10, "ε2": 8.0}, "interband_ε2": {"0.5 eV": 105, "0.75 eV": 66, "1 eV": 37, "1.25 eV": 26, "1.5 eV": 18, "2 eV": 7.4, "3 eV": 6.5, "5 eV": 6.5}, "plasmonic_quality_−ε1/ε2_at_633_nm": 1.3, "colour_CIELAB": {"L*": 80, "a*": 6, "b*": 12, "C*": 14}, "sunlight_absorbed_by_an_opaque_piece_percent": 32, "daylight_through_a_10_nm_film_percent": 45, "width_of_hyperbolic_range_eV": 0.0, "absorption_of_a_small_sphere_in_water_um2_per_um3": {"400 to 700 nm": 31, "700 to 1350 nm": 3.9}, "mean_interband_ε2_from_800_to_2500_nm": 45}, "structure": {"cell": {"a": 4.226, "c": 9.985}, "sites": [["Ca", "2g", 0, 0.5, 0.2507], ["Rh", "1a", 0, 0, 0], ["Rh", "2g", 0, 0.5, 0.6285], ["Cu", "1b", 0.5, 0.5, 0], ["Ge", "1c", 0.5, 0.5, 0.5], ["Ge", "1d", 0, 0, 0.5], ["Ge", "2g", 0, 0.5, 0.8735]], "relaxed_in": "r²SCAN", "starting_structure": "a calculated one from the Alexandria database"}, "ground_state": {"method": "r²SCAN", "program": "dft", "energy_above_hull_meV_per_atom": 117, "magnetic_order": "none"}, "notes_on_the_results": {"notes": ["The free electrons' plasma energy is 4.38 eV (4.9 across c and 3.0 along c). The plasmon is given for light polarised across c, where the crystal conducts best. That polarisation's ε₁ first rises through zero at 2.94 eV, but with an ε₂ of 6.2 that is too damped to count as a plasmon. The lowest zero that is sharp, or has little loss, is the plasmon at 15.81 eV.", "Up to 8 eV, the mean ε₂ of the transitions between bands has a local peak of 6.9 at 5.8 eV. For light polarised across c, the ε₂ of the transitions between bands is already over 1 at 0.3 eV, the lowest energy that is looked at, so no onset is given. A clear window, in which it stays under 1 just above the plasmon, is looked for only where the plasmon lies under 5 eV.", "At 633 nm, by axis, ε is −8.1 + 7.6i across c and −14 + 8.8i along c. Depending on the polarisation, it reflects 66% across c and 77% along c, a contrast of 11 points.", "The absorption of a small sphere of it in water has no strong, clear peak between 0.5 and 5 eV. The sphere's plasmon needs ε₁ near −3.5 and a small ε₂.", "From 5.18 eV to 6.28 eV, ε₁ is negative for one polarisation and positive for another, and that is the widest of several such stretches. But to count as hyperbolic it has to be larger in size than ε₂ in both, and no such range is 0.05 eV wide. Within that stretch it comes nearest at 5.64 eV, where ε is 2.1 + 6.9i across c and −0.61 + 5.8i along c."]}, "run_times": {"this_property": ["r²SCAN single point with independent-particle optics (10 atoms, 300 k-points, 75-point k-mesh for the optics, 156 bands, k·p interpolation between the k-points): 2.7 min on 4 vCPUs (Intel Xeon)."]}}